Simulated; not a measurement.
{"formula": "Ti2NiSb", "space_group": "P2_1/m", "property": "electric field gradients and quadrupole couplings", "method": {"name": "r²SCAN", "program": "our DFT code", "known_error": "In our tests on 74 crystals, 83 quadrupole couplings of various elements lay typically 10% from the measured ones, and within 25% four times in five, though small ones can be far off."}, "notes": ["The gradients are for atoms at rest. Vzz is the tensor's principal value of largest size. A coupling is the size of eQVzz/h, for the isotope's tabulated quadrupole moment Q (Stone, IAEA, INDC(NDS)-0833, 2021). A site's number counts its element's sites in the structure's order.", "Spin–orbit coupling is left out, which can move the gradients at and beside Sb. In our tests it moved some heavy elements' by next to nothing, and Bi's in Bi₂Se₃ by over half.", "The gradient at Ni is less sure than the known error says. In our repeats of gradients over 0.3 × 10²¹ V/m² that passed our other checks, our DFT code's and VASP's sizes differed by over a quarter at 17 of 48 sites of Ni and 12 of 44 of Ir, against 4% of all others."], "caution": "Some of these results are doubtful; see the notes after them.", "values": {"sites": {"Ti1": {"Vzz_1e21_V_per_m2": 1.36, "asymmetry": 0.04, "isotope": "49Ti", "quadrupole_coupling_size_MHz": 8.14, "highest_NQR_line_MHz": 1.74}, "Ti2": {"Vzz_1e21_V_per_m2": -1.23, "asymmetry": 0.61, "isotope": "49Ti", "quadrupole_coupling_size_MHz": 7.35, "highest_NQR_line_MHz": 1.51}, "Ni": {"Vzz_1e21_V_per_m2": -4.09, "asymmetry": 0.7, "isotope": "61Ni", "quadrupole_coupling_size_MHz": 16.0, "highest_NQR_line_MHz": 8.65}, "Sb": {"Vzz_1e21_V_per_m2": 2.22, "asymmetry": 0.94, "Vzz_axis": "along b", "isotope": "121Sb", "quadrupole_coupling_size_MHz": 29.1, "highest_NQR_line_MHz": 7.78}}}, "structure": {"cell": {"a": 5.326, "b": 3.7, "c": 7.272, "beta": 108.47}, "sites": [["Ti", "2e", 0.1689, 0.25, 0.4105], ["Ti", "2e", 0.7618, 0.25, 0.941], ["Ni", "2e", 0.1209, 0.25, 0.8047], ["Sb", "2e", 0.6114, 0.25, 0.2896]], "relaxed_in": "r²SCAN", "starting_structure": "a guess, made by putting other elements into a structure that a learned potential had relaxed, and scaling its cell"}, "ground_state": {"method": "r²SCAN", "program": "our DFT code", "energy_above_hull_meV_per_atom": 117, "magnetic_order": "none"}, "notes_on_the_results": {"notes": ["By Löwdin's projections, Sb's p orbital along the axis of Vzz holds 1.31 electrons, and the two across it 1.33 each on average. These counts move charge from anions to cations, so they compare only between sites with like neighbours, and to about 0.03 electron. In our tests an imbalance of under 0.2 electron followed the gradient poorly.", "At Ti1, Ti2 and Ni, a coarser mesh of k-points may change the gradient by up to a quarter, or by 0.04 × 10²¹ V/m² where it is small.", "Where the asymmetry is near 1, Vzz's sign and axis say little."]}, "run_times": {"this_property": ["Our DFT code, r²SCAN single point with electric field gradients, 2 runs (8 atoms): 29 s (1,386 k-points) and 49 s (2,860 k-points) on 16 vCPUs (AMD EPYC).", "Our DFT code, r²SCAN single point (8 atoms, 630 k-points): 19 s on 16 vCPUs (AMD EPYC).", "Together these used 26 vCPU-minutes."]}}